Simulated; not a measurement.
{"formula": "Ba2Mn(PO4)2", "space_group": "P2_1/c", "property": "a calculation that gave no result", "of": {"calculation": "the dielectric response"}, "method": {"name": "the dielectric response, for the crystal as relaxed in r²SCAN+U (U = 1.7 eV on Mn)", "program": "dft"}, "notes": ["Perturbation theory here doesn't take r²SCAN+U with spin. So this calculation moves atoms for the vibrations and the Born charges, and takes the electronic permittivity from HSE06, or failing that from PBEsol. It also repeats the whole in PBEsol, for comparison.", "The remaining notes are on the crystal's structure and ground state.", "In our tests on oxides of divalent Mn or Ni, the gap in r²SCAN with a U was mostly too narrow, by up to 1.8 eV.", "r²SCAN+U can choose the wrong magnetic order, or give one to a crystal that really has none."], "structure": {"cell": {"a": 5.32, "b": 9.019, "c": 17.102, "beta": 107.84}, "sites": [["Ba", "4e", 0.0336, 0.1571, 0.2705], ["Ba", "4e", 0.1841, 0.7027, 0.9793], ["Mn", "4e", 0.4036, 0.017, 0.1364], ["P", "4e", 0.1828, 0.0951, 0.9219], ["P", "4e", 0.426, 0.1051, 0.6627], ["O", "4e", 0.1011, 0.6505, 0.6228], ["O", "4e", 0.216, 0.5604, 0.3878], ["O", "4e", 0.2281, 0.0964, 0.0142], ["O", "4e", 0.2611, 0.0339, 0.5811], ["O", "4e", 0.2797, 0.6145, 0.833], ["O", "4e", 0.313, 0.2384, 0.1692], ["O", "4e", 0.3819, 0.197, 0.8987], ["O", "4e", 0.4009, 0.0102, 0.7356]], "relaxed_in": "r²SCAN+U (U = 1.7 eV on Mn)", "starting_structure": "a measured one from the Crystallography Open Database"}, "ground_state": {"method": "r²SCAN+U", "program": "dft", "energy_above_hull_meV_per_atom": 0, "magnetic_order": "antiferromagnetic"}, "notes_on_the_results": {"notes": ["It was stopped before it finished."]}, "run_times": {"this_calculation": ["r²SCAN+U finite-difference Γ-point phonons with their ground state, unfinished (104 atoms, 9 k-points, spin-polarised): 7.7 h on 16 vCPUs (AMD EPYC)."]}}